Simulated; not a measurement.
{"formula": "BaRhZn3", "space_group": "Pm-3m", "property": "optical response and colour of a metal", "method": {"name": "r²SCAN", "program": "dft", "known_error": "In our tests on 21 metals, its reflectance near 633 nm missed the measured one by 4 percentage points in the median, but by 19 to 28 in copper, TiN and AuAl₂, and in an earlier test by 38 in VN."}, "notes": ["The spectrum is that of independent particles, without local fields or spin–orbit coupling. The free electrons' damping isn't calculated, but taken as 0.1 eV. The transitions between bands are smeared by 0.1 eV, and their lifetimes, which would smooth peaks and dips, are left out.", "A reflectance is a flat surface's at normal incidence, and the colour is that of its mirror reflection in daylight. They and ε are means over polarisations. The film is free-standing and has that mean ε, and the sunlight is AM1.5G. The sphere is far smaller than the wavelength, and a value for a range is a mean over photon energy. The dip is the lowest clear local minimum from 390 to 750 nm, and its place is only rough.", "The lowest plasmon is taken as the first energy at which ε₁ rises through zero with an ε₂ under 2, or under 5 if that zero is sharp. The strongest peak of energy loss can lie far higher. Over 8 eV ε₁ often grazes zero, so the plasmon can be many eV wide, and another zero could have counted. Its energy hasn't been tested against measurement."], "values": {"unscreened_plasma_energy_of_free_electrons_eV": 4.35, "lowest_plasmon_eV": 10.45, "interband_onset_eV": null, "reflectance_percent": {"450 nm": 35, "550 nm": 33, "633 nm": 32, "650 nm": 32}, "permittivity_at_633_nm": {"ε1": 5.6, "ε2": 8.0}, "dip_in_reflectance": {"wavelength_nm": 450, "reflectance_percent": 35}, "interband_ε2": {"0.5 eV": 4.2, "0.75 eV": 8.4, "1 eV": 7.5, "1.25 eV": 4.3, "1.5 eV": 4.9, "2 eV": 7.9, "3 eV": 11, "5 eV": 5.7}, "colour_CIELAB": {"L*": 65, "a*": -3, "b*": -5, "C*": 6}, "sunlight_absorbed_by_an_opaque_piece_percent": 57, "daylight_through_a_10_nm_film_percent": 43, "absorption_of_a_small_sphere_in_water_um2_per_um3": {"400 to 700 nm": 15, "700 to 1350 nm": 14}, "mean_interband_ε2_from_800_to_2500_nm": 6.2}, "structure": {"cell": {"a": 4.861}, "sites": [["Ba", "1a", 0, 0, 0], ["Rh", "1b", 0.5, 0.5, 0.5], ["Zn", "3c", 0, 0.5, 0.5]], "relaxed_in": "r²SCAN", "starting_structure": "a calculated one from the Open Quantum Materials Database"}, "ground_state": {"method": "r²SCAN", "program": "dft", "energy_above_hull_meV_per_atom": 15, "magnetic_order": "none"}, "notes_on_the_results": {"notes": ["The mean ε₁ first rises through zero at 1.35 eV, but with an ε₂ of 4.5 that is too damped to count as a plasmon. With such a loss a zero counts only if its width is under a fifth of its energy, and this one's width is 0.32 eV. The lowest zero that is sharp, or has little loss, is the plasmon at 10.45 eV.", "Up to 8 eV, the mean ε₂ of the transitions between bands has 5 peaks, of which the lowest in energy and the most prominent are 9.0 at 0.8 eV, 12 at 2.5 eV, 9.8 at 4.1 eV and 7.2 at 5.4 eV. It is already over 1 at 0.3 eV, the lowest energy that is looked at, so no onset is given. A clear window, in which it stays under 1 just above the plasmon, is looked for only where the plasmon lies under 5 eV.", "Between 0.5 and 5 eV, a small sphere of it in water absorbs with its most prominent peak at 1.27 eV, where its cross-section for each volume is 25 μm² per μm³ and ε is −2.1 + 5.1i. By 5 eV that cross-section has risen further, to 83. The sphere's plasmon needs ε₁ near −3.5 and a small ε₂.", "The remaining notes are on the crystal's structure and ground state.", "The crystal lies 15 meV per atom above another structure of this formula, one from OQMD in space group Imma."]}, "run_times": {"this_property": ["r²SCAN single point with independent-particle optics (5 atoms, 500 k-points, 75 bands, k·p interpolation between the k-points): 18 s on 4 vCPUs (Intel Xeon)."]}}